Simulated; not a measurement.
{"formula": "MnTa2S6", "space_group": "C2/m", "property": "electric field gradients and quadrupole couplings", "method": {"name": "r²SCAN+rVV10", "program": "dft", "known_error": "In our tests on 74 crystals, none a known magnet or with a U, 83 quadrupole couplings lay typically 10% from the measured ones, but small ones can be far off, and in four salts with nearly degenerate d orbitals Fe's Mössbauer splittings were mostly 1.6 to 3 times too large."}, "notes": ["The gradients are for atoms at rest. Vzz is the tensor's principal value of largest size. A coupling is the size of eQVzz/h, for the isotope's tabulated quadrupole moment Q (Stone, IAEA, INDC(NDS)-0833, 2021). A site's number counts its element's sites in the structure's order.", "Spin–orbit coupling is left out, which can move the gradients at and beside Ta. In our tests it moved some heavy elements' by next to nothing, and Bi's in Bi₂Se₃ by over half.", "The remaining notes are on the crystal's structure and ground state.", "r²SCAN+rVV10 can choose the wrong magnetic order, or give one to a crystal that really has none."], "caution": "Some of these results are doubtful; see the notes after them.", "structure": {"cell": {"a": 12.085, "b": 3.288, "c": 9.954, "beta": 117.39}, "sites": [["Mn", "2a", 0, 0, 0], ["Ta", "4i", 0.3195, 0, 0.7088], ["S", "4i", 0.0086, 0, 0.2345], ["S", "4i", 0.2123, 0, 0.124], ["S", "4i", 0.3371, 0, 0.4584]], "relaxed_in": "r²SCAN+rVV10", "starting_structure": "a calculated one from the Alexandria database"}, "values": {"sites": {"Mn": {"Vzz_1e21_V_per_m2": 3.9, "asymmetry": 0.8, "Vzz_axis": "along b", "isotope": "55Mn", "quadrupole_coupling_size_MHz": 31.1, "highest_NQR_line_MHz": 8.52}, "Ta": {"Vzz_1e21_V_per_m2": -9.5, "asymmetry": 0.67, "isotope": "181Ta", "quadrupole_coupling_size_MHz": 728, "highest_NQR_line_MHz": 149}, "S1": {"Vzz_1e21_V_per_m2": -4.85, "asymmetry": 0.79, "isotope": "33S", "quadrupole_coupling_size_MHz": 8.14, "highest_NQR_line_MHz": 4.47}, "S2": {"Vzz_1e21_V_per_m2": -2.59, "asymmetry": 0.87, "isotope": "33S", "quadrupole_coupling_size_MHz": 4.35, "highest_NQR_line_MHz": 2.43}, "S3": {"Vzz_1e21_V_per_m2": 2.25, "asymmetry": 0.05, "isotope": "33S", "quadrupole_coupling_size_MHz": 3.78, "highest_NQR_line_MHz": 1.89}}}, "ground_state": {"method": "r²SCAN+rVV10", "program": "dft", "energy_above_hull_meV_per_atom": 48, "magnetic_order": "antiferromagnetic"}, "notes_on_the_results": {"notes": ["By Löwdin's projections, Mn's d orbitals hold 5.51 electrons, and dxy + dx²−y² − (dxz + dyz)/2 − dz² is −0.22, with z along the axis of Vzz. These counts move charge from anions to cations, so they compare only between sites with like neighbours, and to about 0.03 electron. A positive imbalance makes Vzz more positive, but uneven p orbitals, which aren't counted, often outweigh it.", "The gradients are those of the magnetic state, whose order, uneven filling of the orbitals or slight distortion can give a site a gradient or an asymmetry that the structure's symmetry forbids. Where it makes a site's atoms differ, the largest is given. Vzz runs from −9.50 to −8.39 at Ta and from +2.14 to +2.25 at S3. An NQR line leaves out the hyperfine field of that order, which would split it.", "Where the asymmetry is near 1, Vzz's sign and axis say little.", "The remaining notes are on the crystal's structure and ground state.", "Another structure of this formula, one from Alexandria in space group C2/m too but with its atoms arranged differently, lies 15 meV per atom below the crystal.", "A non-collinear magnetic order, of which none was calculated, is likely to be lower.", "The ground state's band edges weren't searched for again with spin–orbit coupling, so its gap with that may be too wide.", "Calculated moments can open a gap as narrow as this crystal's in one that is really a metal, as r²SCAN's do in TaSe₂, though a real gap may also be wider."]}, "run_times": {"this_property": ["r²SCAN+rVV10 single point with electric field gradients (36 atoms, 60 k-points, spin-polarised): 69 s on 16 vCPUs (AMD EPYC).", "r²SCAN+rVV10 single point (36 atoms, 60 k-points, spin-polarised): 87 s on 16 vCPUs (AMD EPYC).", "Together these used 42 vCPU-minutes."]}}